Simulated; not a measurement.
{"formula": "Ba2MgGa", "space_group": "R3m", "property": "orbital make-up of the electronic states", "method": {"name": "r²SCAN+rVV10, with Löwdin's projections of the states", "program": "our DFT code", "known_error": "In our tests on 61 crystals, our DFT code and VASP agreed within 0.05 eV on a centre and 1 point on a share nine times in ten, but another choice of orbitals often changes a share by 10 to 60% of itself, and typically moves a centre by 0.1 eV, or by 0.3 for an early metal's d and 0.7 for a metal's p."}, "notes": ["Our DFT code projects the states on free atoms' orbitals, made orthogonal by Löwdin's method, and our own script averages over energy, so counts and shares are approximate.", "A shell's centre is the mean energy of the middle 80% of its filled states, over all its element's atoms, and its marks are the means around their 10% and 90% points. Its count includes its share of the bonds, so a formally empty shell has one too.", "Energies are from the Fermi level, and states are counted down to −17 eV. A shell may have gaps between its marks, so its centre is a mean and needn't be a level. Weight in a distant band can pull a mark far out, and the centre too.", "Densities of states are of both spins, and are converged to about 5%, except beside narrow peaks and in dips. Those at the Fermi level are averaged over about 0.1 eV, so beside a steep edge they take in its tail.", "The rest of the states lies in shells that aren't named, such as most elements' outer s, or in no orbital, as between the atoms. Most metals' empty p shells aren't projected on, so their neighbours' counts and shares take in part of that weight.", "The empty d shell of Ba is projected on for the shares, and not for the counts.", "The d shell of Ba is wide enough to take in part of the neighbours' states, so its weight at the Fermi level can be too high.", "These states are calculated without spin–orbit coupling, which would split Ba 5p."], "caution": "The crystal's structure or ground state is in some doubt; see the notes after the results.", "structure": {"cell": {"a": 4.913, "c": 24.535}, "sites": [["Ba", "3a", 0, 0, 0], ["Ba", "3a", 0, 0, 0.1759], ["Mg", "3a", 0, 0, 0.4213], ["Ga", "3a", 0, 0, 0.7578]], "relaxed_in": "r²SCAN+rVV10", "starting_structure": "a calculated one from the Alexandria database"}, "values": {"filled_shells": {"Ba 5p": {"electrons_per_atom": 6.0, "centre_eV": -14.35, "lower_mark_eV": -14.5, "upper_mark_eV": -14.2}, "Ga 4s": {"electrons_per_atom": 1.7, "centre_eV": -5.76, "lower_mark_eV": -6.4, "upper_mark_eV": -3.2}, "Ga 4p": {"electrons_per_atom": 3.7, "centre_eV": -1.15, "lower_mark_eV": -3.2, "upper_mark_eV": -0.2}}, "states_at_the_fermi_level_per_eV_per_atom": 0.63, "mean_states_per_eV_per_atom_in_ranges_from_the_fermi_level": {"−1.5 to 0 eV": 0.8, "−0.3 to 0 eV": 0.99, "0 to 0.3 eV": 0.59, "0 to 1.5 eV": 1.03}, "shares_at_the_fermi_level_percent": {"Ba 5d": 53, "Ga 4p": 30, "the rest": 16}, "states_at_the_fermi_level_per_eV_per_atom_of_its_element": {"Ba 5d": 0.67, "Ga 4s": 0.012, "Ga 4p": 0.76}}, "ground_state": {"method": "r²SCAN+rVV10", "program": "our DFT code", "energy_above_hull_meV_per_atom": 86, "magnetic_order": "antiferromagnetic"}, "notes_on_the_results": {"notes": ["Within 1.5 eV of the Fermi level the density of states, per eV and atom and averaged over about 0.1 eV, is highest (1.59) at +0.85 eV. Within 1.5 eV of the Fermi level it is lowest (0.47) at the lower end of that range.", "The remaining notes are on the crystal's structure and ground state.", "The crystal lies 86 meV per atom above another structure of this formula, one from Alexandria in space group Cmcm.", "Only some starts reach its moments, and DFT often gives such a metal moments that the real one lacks, so this one's may not be real."]}, "run_times": {"this_property": ["Our DFT code, r²SCAN+rVV10 single point with density of states, 2 runs (8 atoms, 9×9×9 k-mesh, 16×16×16 k-mesh for the density of states, spin-polarised): 10 to 11 min each on 16 vCPUs (Intel Xeon).", "Of these, the runs added for the analysis of the shells (methods run: r²SCAN+rVV10) used 3.0 vCPU-hours.", "Of these, the runs added for the analysis of the Fermi level (methods run: r²SCAN+rVV10) used 2.7 vCPU-hours.", "A calculation may also rest on runs that weren't added for it."]}}